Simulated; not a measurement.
{"title": "First ligand exchange, on α-cristobalite SiO₂(101) with 4.9 single silanols per nm²: SiHCl₃ binds at O–H and loses H as H₂", "sort": "first ligand exchange", "process": "Steps of this sort occur in a precursor's half-cycle of atomic layer deposition. These molecules and this surface are one of many combinations that were calculated for comparison, and need not be a working process.", "equation": "O–H* + SiHCl₃ → O–SiCl₃* + H₂", "notation": "A star marks what is bound to the surface.", "surface": "α-cristobalite SiO₂(101) with 4.9 single silanols per nm²", "molecules": ["SiHCl₃, trichlorosilane (TCS)", "H₂, hydrogen"], "series": [{"series": "on several surfaces: SiHCl₃ binds at X–H and loses H as H₂", "what_changes": "the surface", "here": "α-cristobalite SiO₂(101) with 4.9 single silanols per nm²"}, {"series": "on α-cristobalite SiO₂(101) with 4.9 single silanols per nm²: SiCl₃L binds at O–H and loses L as HL", "what_changes": "the ligand L", "here": "H"}, {"series": "on α-cristobalite SiO₂(101) with 4.9 single silanols per nm²: a precursor of Si binds at O–H and loses H as H₂", "what_changes": "the rest of the precursor", "here": "SiHCl₃"}, {"series": "on α-cristobalite SiO₂(101) with 4.9 single silanols per nm²: SiHCl₃ binds at O–H and loses L as HL", "what_changes": "which ligand L reacts", "here": "H"}], "method": {"slab": "The slab was cut from the bulk crystal, with two sheets of tetrahedra. Its lowest layers are held at the bulk's places, and their cut bonds are capped with H. Its top was annealed with the learned potential PET-MAD-S 1.6, and r²SCAN+rVV10 then chose among several forms. The cell has r²SCAN+rVV10's own lattice constants. For this record DFT relaxed all but the 40 held atoms of the slab's 112 (Si₃₂H₁₆O₆₄), in a periodic cell of 12.86 by 12.86 Å at 99° (1.63 nm²) that is 27.5 Å high. Any DFT that went into making the slab beforehand, as for its lattice constants, was done in our DFT code, another plane-wave PAW code.", "dft": "Plane-wave PAW DFT in VASP 6.6.1, with a cutoff of 500 eV, the Γ point alone, Gaussian smearing of 0.01 eV and a dipole correction. Each gas is one molecule in a box, at the same cutoff. The PAW datasets are VASP's Cl_h, H_GW, O_GW_new and Si, whose projectors are applied in real space on slabs. Structures were converged on r²SCAN+rVV10's own forces, to 0.03 eV/Å unless a doubt says otherwise, by our optimiser, in which a learned potential only chooses the next point. Each energy is then a single point from a fresh start, with its total moment held at a whole number. Where a closed shell on a slab had orbitals that polarise easily, or a narrow gap, a start with opposed moments was tried too, and a triplet if that won, if the gap was narrow or, in r²SCAN+rVV10, if one atom had filled and empty levels close together. A molecule with a small gap was tried at other total moments. Other methods began from r²SCAN+rVV10's moments, and on a slab kept an open shell's total. The lowest state is given, and that search can miss a lower one. The values in HSE06-D3(BJ), rev-vdW-DF2 and RPBE are such single points on r²SCAN+rVV10's structures, and not those methods' own minima or saddles. RPBE has no dispersion term, so can put a state that dispersion binds, as it does a large adsorbed molecule, far too high. The values on a finer k-mesh are single points on the same structures. Short launches in RPBE start each run, seed its spins, and print the charges of r²SCAN+rVV10's orbitals, which they then hold still. Their energies and forces, of which VASP can warn, aren't used.", "search": "Paths were searched with the potential PET-MAD (PET-MAD-S 1.6, learned from r²SCAN without spin), with D3(BJ) added. From 4 choices of reacting atoms it relaxed 224 poses with the bonds half made, tried to climb from 32 of them to saddles, and drove the bonds from 20 other starts, and found 43 paths, repeats included. The choices were of these sorts: at an OH bonded to one Si, with that group's own hydrogen; at an OH bonded to one Si, whose proton is passed on by an OH bonded to one Si. A second learned potential made 159 further searches for saddles and relaxed 200 poses of the adsorbed gas. 6 of the lowest paths were then tried in DFT. The record gives one that runs downhill from the gas if there is one, and otherwise the lowest, preferring those without side reactions. Each saddle has a negative curvature in DFT, and was followed down on both sides. A lower path, or another reaction altogether, may exist. Any barrier between the gas and the path's start wasn't searched for in DFT.", "clusters": "A value “on a cluster” is the slab's in HSE06-D3(BJ), plus the named method's less HSE06-D3(BJ)'s on H5Cl3OSi2, which is cut from each structure around the reacting atoms, with H on its 3 cut bonds. A gas is its own cluster. Those runs are PySCF's, all-electron and scalar-relativistic (X2C), with density fitting and no counterpoise correction. The functionals are in x2c-TZVPPall with added diffuse functions, and the VV10 and rVV10 terms are evaluated on densities that were converged without them. CCSD(T) is on restricted Hartree–Fock orbitals in x2c-TZVPPall, with a frozen core, and without the empty natural orbitals that MP2 and HSE06 hardly fill. MP2 adds those orbitals and the step to x2c-QZVPPall with diffuse functions, without extrapolating. Whatever the cluster leaves out, such as most of a molecule's binding by dispersion, stays the hybrid's. As a test of the cut, the change from r²SCAN+rVV10 to HSE06-D3(BJ) in the barrier differs by 0.01 eV between cluster and slab, or 1% of that value. In six other cases, ωB97M-V's values on a cluster lay a mean 0.07 eV (6%) from its values on the whole slab in our DFT code, mostly binding more, and 0.19 eV (25%) for one adsorption.", "zero_point_terms": "They are harmonic, from the vibrations of 8 atoms at and around the reacting bonds, with all the others held. Each is for r²SCAN+rVV10's own states, and needn't suit a method whose value is between others. DFT's are from central differences of 0.03 Å, which soften the turning of an X–H, so that a free H₂'s or HF's reads up to about 200i cm⁻¹. "}, "known_errors": ["This sort of step missed our check against measurements. Against 4 measured apparent activation energies, of silanes with silica's OH and of water with Al–CH₃, with zero-point terms added, r²SCAN+rVV10 was off by 0.27 eV on average (31% of their mean size), and too low in 2. On the same structures the error was 0.26 eV (30%) in HSE06-D3(BJ), 0.28 eV (33%) in rev-vdW-DF2, 0.48 eV (56%) in RPBE. Of 5 differences over 0.3 eV between those cases, r²SCAN+rVV10 had the right sign in 3, and was off by 0.45 eV (55%) on average. One reference was measured in supercritical CO₂, and one is our slope through two measured rates. No barrier of a metal precursor, or on a nitride, was checked. As a rough test of energies, one molecule's ligand exchanges in r²SCAN+rVV10 released this share of a whole cycle's measured heat, which includes the film's condensation: 72% for Al₂O₃. These checks, and any counts of repeated searches, are from calculations in our DFT code, another code. On our DFT code's structures for 81 cases, VASP's barriers and energies differed from that code's by a mean 0.016 eV in r²SCAN+rVV10 (1.4% of their mean size), by 0.009 eV or less in HSE06-D3(BJ) and RPBE (under 1%), and by 0.031 eV in rev-vdW-DF2 (3%). In the 38 quickest of 64 cases that were repeated whole, r²SCAN+rVV10's values differed by a median 0.013 eV (1%). But three of those searches ended with another path or site, and had values up to fourfold, or 1.5 eV, apart.", "In 97 random steps of this kind, searched with one potential, a second search with twice the tries found a path more than 0.1 eV lower, or one with no barrier, in 16, where barriers averaged 0.9 eV. Three slower ones hadn't ended, and neither search can find a mechanism that wasn't among its routes.", "In our DFT code, a finer k-mesh moved barriers and reaction energies by under 0.01 eV on average (under 1%), and by 0.17 eV at most.", "Energies are electronic ones, extrapolated to no smearing, with no zero-point, thermal or entropy terms and no spin–orbit coupling. They hold for this slab and coverage, and the slab's size wasn't varied for this case."], "reacting_bonds": {"site_and_mechanism": "at an OH bonded to one Si, with that group's own hydrogen", "bonds_to_form": ["H109–H114", "Si113–O105"], "bonds_to_break": ["O105–H109", "Si113–H114"]}, "outcome": "One saddle was found on the path.", "values": [{"quantity": "barrier", "definition": "The energy of the saddle less that of the adsorbed complex. The path itself starts 0.16 eV above the latter, and no barrier between those two was calculated.", "eV": {"r²SCAN+rVV10": 1.45, "CCSD(T) on a cluster": 1.67, "HSE06-D3(BJ)": 1.53, "rev-vdW-DF2": 1.45, "RPBE": 1.52, "ωB97M-V on a cluster": 1.6, "r²SCAN+rVV10 on a finer k-mesh": 1.45}, "agreement": "The slab's 3 methods with dispersion span 0.08 eV, or 6% of r²SCAN+rVV10's value.", "zero_point_term_to_add_eV": {"r²SCAN+rVV10": -0.09}}, {"quantity": "saddle's energy from the gas", "definition": "The energy of the saddle less that of the reactants apart. It's negative where the saddle lies below the gas's level.", "eV": {"r²SCAN+rVV10": 1.02, "CCSD(T) on a cluster": 1.16, "HSE06-D3(BJ)": 0.99, "rev-vdW-DF2": 1.04, "RPBE": 1.72, "ωB97M-V on a cluster": 1.09, "r²SCAN+rVV10 on a finer k-mesh": 1.02}, "agreement": "The slab's 3 methods with dispersion agree on the sign, and span 0.05 eV, or 5% of r²SCAN+rVV10's value. RPBE, without dispersion, has the same sign as r²SCAN+rVV10.", "zero_point_term_to_add_eV": {"r²SCAN+rVV10": -0.08}}, {"quantity": "reverse barrier", "definition": "The energy of the saddle less that of the path's end.", "eV": {"r²SCAN+rVV10": 2.34, "CCSD(T) on a cluster": 2.59, "HSE06-D3(BJ)": 2.32, "rev-vdW-DF2": 2.26, "RPBE": 2.4, "ωB97M-V on a cluster": 2.48, "r²SCAN+rVV10 on a finer k-mesh": 2.34}, "agreement": "The slab's 3 methods with dispersion span 0.08 eV, or 3% of r²SCAN+rVV10's value.", "zero_point_term_to_add_eV": {"r²SCAN+rVV10": 0.07}}, {"quantity": "largest rise", "definition": "Each method's own largest rise from one state to a later one, between the reactants and the products, among the states that it calculated. In r²SCAN+rVV10 it's from the adsorbed complex to the saddle.", "eV": {"r²SCAN+rVV10": 1.45, "CCSD(T) on a cluster": 1.67, "HSE06-D3(BJ)": 1.53, "rev-vdW-DF2": 1.45, "RPBE": 1.72, "ωB97M-V on a cluster": 1.6, "r²SCAN+rVV10 on a finer k-mesh": 1.45}, "agreement": "The slab's 3 methods with dispersion span 0.08 eV, or 6% of r²SCAN+rVV10's value.", "zero_point_term_to_add_eV": {"r²SCAN+rVV10": -0.09}}, {"quantity": "adsorption energy", "definition": "The energy of the adsorbed complex less that of the reactants apart. It's negative where the gas binds, before it reacts. Only places near the reacting sites were searched.", "eV": {"r²SCAN+rVV10": -0.43, "CCSD(T) on a cluster": -0.5, "HSE06-D3(BJ)": -0.54, "rev-vdW-DF2": -0.4, "RPBE": 0.2, "ωB97M-V on a cluster": -0.51, "r²SCAN+rVV10 on a finer k-mesh": -0.43}, "agreement": "The slab's 3 methods with dispersion agree on the sign, and span 0.14 eV, or 33% of r²SCAN+rVV10's value. RPBE, without dispersion, has the opposite sign to r²SCAN+rVV10.", "zero_point_term_to_add_eV": {"r²SCAN+rVV10": 0.01}}, {"quantity": "reaction energy", "definition": "The energy of the products apart less that of the reactants apart. It's negative where the step releases energy. The surface after was relaxed from this path's end, and may not be in its lowest form.", "eV": {"r²SCAN+rVV10": -1.27, "CCSD(T) on a cluster": -1.37, "HSE06-D3(BJ)": -1.25, "rev-vdW-DF2": -1.17, "RPBE": -0.69, "ωB97M-V on a cluster": -1.33, "r²SCAN+rVV10 on a finer k-mesh": -1.27}, "agreement": "The slab's 3 methods with dispersion agree on the sign, and span 0.10 eV, or 8% of r²SCAN+rVV10's value. RPBE, without dispersion, has the same sign as r²SCAN+rVV10.", "zero_point_term_to_add_eV": {"r²SCAN+rVV10": -0.2}}, {"quantity": "reaction energy before anything leaves", "definition": "The energy of the path's end less that of the reactants apart.", "eV": {"r²SCAN+rVV10": -1.32, "CCSD(T) on a cluster": -1.43, "HSE06-D3(BJ)": -1.32, "rev-vdW-DF2": -1.22, "RPBE": -0.68, "ωB97M-V on a cluster": -1.39, "r²SCAN+rVV10 on a finer k-mesh": -1.32}, "agreement": "The slab's 3 methods with dispersion agree on the sign, and span 0.10 eV, or 8% of r²SCAN+rVV10's value. RPBE, without dispersion, has the same sign as r²SCAN+rVV10.", "zero_point_term_to_add_eV": {"r²SCAN+rVV10": -0.15}}, {"quantity": "desorption energy of what leaves", "definition": "The energy of the products apart less that of the path's end. It includes the surface's relaxation afterwards, and no barrier to it was searched for.", "eV": {"r²SCAN+rVV10": 0.05, "CCSD(T) on a cluster": 0.06, "HSE06-D3(BJ)": 0.07, "rev-vdW-DF2": 0.05, "RPBE": -0.01, "ωB97M-V on a cluster": 0.06, "r²SCAN+rVV10 on a finer k-mesh": 0.05}, "agreement": "The slab's 3 methods with dispersion agree on the sign, and span 0.02 eV.", "zero_point_term_to_add_eV": {"r²SCAN+rVV10": -0.05}}], "rate_constants": {"about": "log₁₀ of rates in s⁻¹ over one saddle at one site, by harmonic transition-state theory. Each takes its method's energies, and r²SCAN+rVV10's quantum vibrations of the atoms that the zero-point terms cover, with those under 50 cm⁻¹ raised to that. The spread is that of the methods with dispersion. It isn't the whole error, since tunnelling, other paths, anharmonic motion and the other atoms' entropy are left out. None is given where a barrier is too low for the theory, or from a molecule that the method binds by under 3kT. They haven't been checked against measurements, and aren't rates of growth or etching.", "tables": [{"of": "From the gas over the saddle. It's for a free site and an ideal gas at 1 Torr, and holds while adsorbed molecules mostly desorb again. None is given where they would mostly fill the site.", "rates": [{"celsius": 100, "log10_per_second": {"r²SCAN+rVV10": -12.7, "CCSD(T) on a cluster": -14.6, "HSE06-D3(BJ)": -12.3, "rev-vdW-DF2": -13.0, "RPBE": -22.2, "ωB97M-V on a cluster": -13.6}, "spread_in_decades": 2.3}, {"celsius": 200, "log10_per_second": {"r²SCAN+rVV10": -9.8, "CCSD(T) on a cluster": -11.4, "HSE06-D3(BJ)": -9.6, "rev-vdW-DF2": -10.1, "RPBE": -17.3, "ωB97M-V on a cluster": -10.6}, "spread_in_decades": 1.8}, {"celsius": 300, "log10_per_second": {"r²SCAN+rVV10": -8.0, "CCSD(T) on a cluster": -9.3, "HSE06-D3(BJ)": -7.8, "rev-vdW-DF2": -8.2, "RPBE": -14.2, "ωB97M-V on a cluster": -8.6}, "spread_in_decades": 1.5}, {"celsius": 400, "log10_per_second": {"r²SCAN+rVV10": -6.7, "CCSD(T) on a cluster": -7.7, "HSE06-D3(BJ)": -6.5, "rev-vdW-DF2": -6.8, "RPBE": -11.9, "ωB97M-V on a cluster": -7.2}, "spread_in_decades": 1.2}]}, {"of": "From the adsorbed complex over the saddle. The molecule can desorb instead, so this doesn't rank gases by how readily they react.", "rates": [{"celsius": 100, "log10_per_second": {"r²SCAN+rVV10": -6.5, "CCSD(T) on a cluster": -9.4, "HSE06-D3(BJ)": -7.6, "rev-vdW-DF2": -6.5, "RPBE": null, "ωB97M-V on a cluster": -8.5}, "spread_in_decades": 2.9}, {"celsius": 200, "log10_per_second": {"r²SCAN+rVV10": -2.7, "CCSD(T) on a cluster": -5.0, "HSE06-D3(BJ)": -3.5, "rev-vdW-DF2": -2.6, "RPBE": null, "ωB97M-V on a cluster": -4.3}, "spread_in_decades": 2.4}, {"celsius": 300, "log10_per_second": {"r²SCAN+rVV10": -0.2, "CCSD(T) on a cluster": -2.1, "HSE06-D3(BJ)": -0.9, "rev-vdW-DF2": -0.1, "RPBE": null, "ωB97M-V on a cluster": -1.5}, "spread_in_decades": 2.0}, {"celsius": 400, "log10_per_second": {"r²SCAN+rVV10": 1.6, "CCSD(T) on a cluster": 0.0, "HSE06-D3(BJ)": 1.0, "rev-vdW-DF2": 1.6, "RPBE": null, "ωB97M-V on a cluster": 0.5}, "spread_in_decades": 1.6}]}]}, "notes": ["A separate search over sites and conformers found no product of this equation alone that lies more than 0.05 eV below this path's.", "HSE06-D3(BJ)'s exact exchange is on VASP's coarser grid (PRECFOCK = Fast). "], "states": {"about": "All of these are r²SCAN+rVV10's, unless a key names another method. An atom's number is its place in the cell, and a bonded neighbour is any atom within about 1.3 times the sum of the covalent radii, which at a saddle can be a mere contact. Energies count from the surface before the step, with any arriving gas far away. An imaginary wavenumber is from DFT's curvature along a direction that the optimiser's model gave, so its size is roughly a lower limit. Stiff vibrations are the harmonic ones above 1300 cm⁻¹, of the atoms around the reacting bonds alone. A slab's gap and edges are those of the whole thin slab at its k-points, surface states and underside included, so they aren't the material's own. Where a molecule has no bound empty level, its LUMO is a state of its box. The dipole is the whole cell's, and is positive where its positive end is on top. Bader's charges are from VASP's smooth valence density, in basins that critic2 found, and in tests lay up to 0.23 e from those of our DFT code (about 6% of Si's, and 10% of H's). ", "in_order": [{"state": "the surface before the step", "is": "a minimum", "lengths_Å": {"O105–H109": 0.96}, "stiff_vibrations_per_cm": [3773], "bonded_neighbours_Å": {"O105": "H109 0.96, Si81 1.63", "H109": "O105 0.96"}, "bader_charges_e": {"O105": -1.49, "H109": 0.69}, "gap_eV": {"r²SCAN+rVV10": 6.71, "HSE06-D3(BJ)": 7.75}, "band_edges_from_the_vacuum_eV": {"r²SCAN+rVV10": {"highest_filled": -8.31, "lowest_empty": -1.6}, "HSE06-D3(BJ)": {"highest_filled": -9.2, "lowest_empty": -1.44}}, "dipole_e_Å": -0.1}, {"state": "the arriving gas", "is": "a molecule of SiHCl₃", "lengths_Å": {"Si113–H114": 1.47}, "stiff_vibrations_per_cm": [2300], "bonded_neighbours_Å": {"Si113": "H114 1.47, Cl116 2.03, Cl117 2.03, Cl115 2.03", "H114": "Si113 1.47"}, "bader_charges_e": {"Si113": 2.83, "H114": -0.61}, "homo_lumo_gap_eV": {"r²SCAN+rVV10": 7.49, "HSE06-D3(BJ)": 8.24}}, {"state": "the adsorbed complex", "is": "a minimum off the path, the lowest that was found with the gas whole, which may lie at another site", "energy_eV": -0.43, "lengths_Å": {"Si113–H114": 1.46, "Cl115–H109": 2.44, "H114–Si76": 3.02}, "stiff_vibrations_per_cm": [2354, 3742], "bonded_neighbours_Å": {"Si76": "O65 1.61, O70 1.61, O52 1.62, O100 1.63", "H109": "O105 0.96", "Si113": "H114 1.46, Cl116 2.03, Cl117 2.03, Cl115 2.05", "H114": "Si113 1.46", "Cl115": "Si113 2.05"}, "bader_charges_e": {"Si76": 3.24, "H109": 0.67, "Si113": 2.81, "H114": -0.59, "Cl115": -0.73, "sum over the atoms from the gas": 0.02}, "gap_eV": {"r²SCAN+rVV10": 6.65, "HSE06-D3(BJ)": 7.67}, "dipole_e_Å": -0.09}, {"state": "the path's start", "is": "a minimum", "energy_eV": -0.27, "lengths_Å": {"H109–H114": 2.86, "Si113–O105": 3.1, "O105–H109": 0.97, "Si113–H114": 1.46}}, {"state": "the saddle", "is": "a saddle", "energy_eV": 1.02, "lengths_Å": {"H109–H114": 1.14, "Si113–O105": 1.77, "O105–H109": 1.15, "Si113–H114": 1.63}, "angles_deg": {"O105–H109–H114": 129, "Si113–H114–H109": 81, "H109–O105–Si113": 75, "H114–Si113–O105": 75}, "imaginary_wavenumber_per_cm": 1270, "stiff_vibrations_per_cm": [1785, 2040], "bonded_neighbours_Å": {"O105": "H109 1.15, Si81 1.68, Si113 1.77", "H109": "O105 1.15, Si113 1.84", "Si113": "H114 1.63, H109 1.84, O105 1.77, Cl115 2.04, Cl116 2.08, Cl117 2.13", "H114": "Si113 1.63"}, "bader_charges_e": {"O105": -1.54, "H109": 0.55, "Si113": 2.93, "H114": -0.56}, "gap_eV": {"r²SCAN+rVV10": 6.01, "HSE06-D3(BJ)": 6.82}, "dipole_e_Å": -0.34}, {"state": "the path's end", "is": "a minimum", "energy_eV": -1.32, "lengths_Å": {"H109–H114": 0.75, "Si113–O105": 1.59, "O105–H109": 4.51, "Si113–H114": 4.25}, "stiff_vibrations_per_cm": [4347], "bonded_neighbours_Å": {"O105": "Si113 1.59, Si81 1.62", "H109": "H114 0.75", "Si113": "O105 1.59, Cl115 2.02, Cl116 2.03, Cl117 2.04", "H114": "H109 0.75"}, "bader_charges_e": {"O105": -1.62, "H109": 0.01, "Si113": 3.0, "H114": 0.0}, "gap_eV": {"r²SCAN+rVV10": 6.68, "HSE06-D3(BJ)": 7.74}, "dipole_e_Å": -0.02}, {"state": "the surface after the step", "is": "a minimum", "lengths_Å": {"Si113–O105": 1.59}, "bonded_neighbours_Å": {"O105": "Si113 1.59, Si81 1.62", "Si113": "O105 1.59, Cl115 2.02, Cl116 2.03, Cl117 2.04"}, "bader_charges_e": {"O105": -1.62, "Si113": 3.0}, "gap_eV": {"r²SCAN+rVV10": 6.66, "HSE06-D3(BJ)": 7.71}, "band_edges_from_the_vacuum_eV": {"r²SCAN+rVV10": {"highest_filled": -8.18, "lowest_empty": -1.52}, "HSE06-D3(BJ)": {"highest_filled": -9.11, "lowest_empty": -1.4}}, "dipole_e_Å": -0.03}, {"state": "the leaving gas", "is": "a molecule of H₂", "lengths_Å": {"H109–H114": 0.74}, "stiff_vibrations_per_cm": [4377], "bonded_neighbours_Å": {"H109": "H114 0.74", "H114": "H109 0.74"}, "bader_charges_e": {"H109": -0.03, "H114": 0.03}, "homo_lumo_gap_eV": {"r²SCAN+rVV10": 10.86, "HSE06-D3(BJ)": 11.46}}]}, "structures": {"about": "Positions in Å of the reacting groups and the atoms that hold them, with the vacuum along +z. The slab is periodic in its plane, so two bonded atoms may be printed a cell apart. The minima and saddles are r²SCAN+rVV10's.", "the path's start": "Si81 5.08 12.25 12.77; O105 4.93 11.49 14.20; H109 4.87 10.53 14.18; Si113 3.80 12.65 16.84; H114 3.09 11.57 16.16; Cl115 5.63 12.06 17.47; Cl116 2.70 13.21 18.46; Cl117 3.97 14.28 15.62", "the saddle": "Si81 5.07 12.31 12.71; O105 4.87 11.57 14.20; H109 5.05 10.54 14.68; Si113 4.46 11.78 15.91; H114 4.93 10.22 15.76; Cl115 6.00 12.14 17.21; Cl116 2.68 11.09 16.73; Cl117 3.84 13.79 15.60", "the path's end": "Si81 5.08 12.32 12.75; O105 4.91 11.61 14.20; H109 6.86 8.22 16.44; Si113 4.50 11.74 15.73; H114 6.19 7.94 16.62; Cl115 6.13 11.73 16.90; Cl116 3.31 10.17 16.24; Cl117 3.47 13.47 16.04"}, "run_times": ["search for the step's paths with the learned potential PET-MAD and D3(BJ) (117 atoms): 2,934 s on 16 vCPUs (Intel Xeon).", "first guesses at the step's saddles with the learned potential PET-MAD and D3(BJ) (117 atoms): 252 s on 16 vCPUs (Intel Xeon).", "searches for saddles and their ends with a learned potential, and not DFT, 3 runs (117 atoms): 13 to 97 s each on one shared H100.", "relaxations with a learned potential, and not DFT, 2 runs (115 to 117 atoms): 15 to 45 s each on one shared H100.", "checks of the proposed structures with the learned potential PET-MAD and D3(BJ), 2 runs (117 atoms): 47 to 179 s each on 8 vCPUs (AMD EPYC).", "search for the lowest product with the learned potential PET-MAD and D3(BJ) (117 atoms): 615 s on 16 vCPUs (AMD EPYC).", "single points of a molecule or a capped cluster in HSE06-D3(BJ), ωB97M-V, r²SCAN+rVV10, in a triple-zeta basis, in PySCF, 7 runs (2 to 11 atoms): 4 to 113 s each on 8 vCPUs (AMD EPYC).", "CCSD(T) of a molecule or a capped cluster in a triple-zeta basis, with MP2 in a quadruple-zeta one, in PySCF, 7 runs (2 to 11 atoms): 3 to 223 s each on 8 vCPUs (AMD EPYC)."]}